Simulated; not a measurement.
{"formula": "Sr2Zn3Ga5", "space_group": "P-4m2", "property": "electric field gradients and quadrupole couplings", "method": {"name": "r²SCAN", "program": "dft", "known_error": "In our tests on 74 crystals, 83 quadrupole couplings of various elements lay typically 10% from the measured ones, and within 25% four times in five, though small ones can be far off."}, "notes": ["The gradients are for atoms at rest. Vzz is the tensor's principal value of largest size. A coupling is the size of eQVzz/h, for the isotope's tabulated quadrupole moment Q (Stone, IAEA, INDC(NDS)-0833, 2021). A site's number counts its element's sites in the structure's order."], "caution": "Some of these results are doubtful; see the notes after them.", "structure": {"cell": {"a": 4.335, "c": 10.842}, "sites": [["Sr", "2g", 0, 0.5, 0.2487], ["Zn", "1a", 0, 0, 0], ["Zn", "2g", 0, 0.5, 0.8716], ["Ga", "1b", 0.5, 0.5, 0], ["Ga", "1c", 0.5, 0.5, 0.5], ["Ga", "1d", 0, 0, 0.5], ["Ga", "2g", 0, 0.5, 0.6383]], "relaxed_in": "r²SCAN", "starting_structure": "a calculated one from the Alexandria database"}, "values": {"sites": {"Sr": {"Vzz_1e21_V_per_m2": 2.29, "asymmetry": 0.5, "isotope": "87Sr", "quadrupole_coupling_size_MHz": 16.9, "highest_NQR_line_MHz": 2.76}, "Zn1": {"Vzz_1e21_V_per_m2": -2.63, "asymmetry": 0.0, "isotope": "67Zn", "quadrupole_coupling_size_MHz": 7.75, "highest_NQR_line_MHz": 2.33}, "Zn2": {"Vzz_1e21_V_per_m2": 0.98, "asymmetry": 0.43, "isotope": "67Zn", "quadrupole_coupling_size_MHz": 2.9, "highest_NQR_line_MHz": 0.841}, "Ga1": {"Vzz_1e21_V_per_m2": -5.09, "asymmetry": 0.0, "Vzz_axis": "along c", "isotope": "69Ga", "quadrupole_coupling_size_MHz": 21.1, "highest_NQR_line_MHz": 10.5}, "Ga2": {"Vzz_1e21_V_per_m2": -5.82, "asymmetry": 0.0, "Vzz_axis": "along c", "isotope": "69Ga", "quadrupole_coupling_size_MHz": 24.1, "highest_NQR_line_MHz": 12.0}, "Ga3": {"Vzz_1e21_V_per_m2": -5.29, "asymmetry": 0.0, "Vzz_axis": "along c", "isotope": "69Ga", "quadrupole_coupling_size_MHz": 21.9, "highest_NQR_line_MHz": 10.9}, "Ga4": {"Vzz_1e21_V_per_m2": -2.0, "asymmetry": 0.03, "Vzz_axis": "along c (towards a neighbouring Zn)", "isotope": "69Ga", "quadrupole_coupling_size_MHz": 8.28, "highest_NQR_line_MHz": 4.14}}}, "ground_state": {"method": "r²SCAN", "program": "dft", "energy_above_hull_meV_per_atom": 25, "magnetic_order": "none"}, "notes_on_the_results": {"notes": ["By Löwdin's projections, Ga1's p orbital along the axis of Vzz holds 1.03 electrons, and the two across it 1.01 each on average; Ga2's p orbital along the axis of Vzz holds 0.77 electrons, and the two across it 0.61 each on average; Ga3's p orbital along the axis of Vzz holds 0.76 electrons, and the two across it 0.61 each on average. These counts move charge from anions to cations, so they compare only between sites with like neighbours, and to about 0.03 electron. In our tests an imbalance of under 0.2 electron followed the gradient poorly.", "At Sr, Zn1 and Zn2, a coarser mesh of k-points may change the gradient by up to a quarter, or by 0.04 × 10²¹ V/m² where it is small.", "The remaining notes are on the crystal's structure and ground state.", "Another structure of this formula, one from Alexandria in space group Ibam, lies 20 meV per atom below the crystal."]}, "run_times": {"this_property": ["r²SCAN single point with electric field gradients, 2 runs (10 atoms): 15 s (968 k-points) and 23 s (1,960 k-points) on 16 vCPUs (AMD EPYC).", "r²SCAN single point (10 atoms, 432 k-points): 37 s on 4 vCPUs (AMD EPYC).", "Together these used 13 vCPU-minutes."]}}